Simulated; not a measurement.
{"material": "amorphous Fe₆₂Zr₂₀P₁₈", "nominal_atomic_percent": {"Fe": 62.0, "P": 18.0, "Zr": 20.0}, "how_its_cells_were_made": "The learned potential PET-OMat-S 1.0 cooled 4 melts of about 100 atoms (starting temperature 2000 to 2100 K) at 22 to 23 K/ps, with its pressure corrected to DFT's, to 45% of their starting temperature, and then to 300 K in a few ps. VASP, in r²SCAN at one k-point, with collinear spin from a ferromagnetic start, then relaxed each glass's atoms and volume at 0 K. So fast a quench leaves more disorder than a real glass has, and the composition may really crystallise or unmix.", "cell": "Number 4 of 4. One cell's values scatter about the glass's.", "atoms_in_the_cell": {"Fe": 62, "P": 18, "Zr": 20}, "structure": {"method": "A learned potential's quench, relaxed in r²SCAN by VASP.", "cubic_cell_side_angstrom": 11.169, "positions_angstrom": {"Fe": [[7.69, 9.46, 8.16], [2.94, 4.69, 1.69], [6.87, 1.17, 1.18], [9.13, 4.49, 2.25], [1.13, 9.66, 8.66], [10.19, 6.47, 1.12], [4.72, 2.46, 1.0], [0.89, 0.39, 3.87], [4.67, 3.95, 7.56], [2.65, 4.8, 5.62], [6.0, 0.11, 8.25], [6.77, 3.58, 1.52], [0.38, 2.39, 9.65], [4.8, 9.79, 4.13], [6.71, 5.33, 3.41], [5.73, 9.23, 9.62], [2.3, 5.24, 8.19], [1.45, 7.47, 4.56], [5.33, 7.32, 10.99], [9.76, 9.88, 9.37], [3.94, 11.13, 1.89], [6.49, 8.09, 4.27], [9.43, 1.35, 10.33], [1.95, 0.79, 8.1], [5.04, 5.48, 1.43], [4.78, 6.54, 8.66], [4.96, 4.05, 5.17], [9.93, 4.15, 10.85], [9.37, 7.19, 7.56], [0.83, 5.84, 10.65], [10.8, 6.1, 3.43], [0.48, 3.02, 7.24], [0.34, 11.06, 10.51], [4.39, 0.01, 6.29], [2.51, 9.41, 3.25], [10.91, 4.92, 8.71], [9.58, 7.46, 5.09], [9.23, 4.21, 6.57], [7.11, 7.2, 8.79], [1.76, 3.68, 11.05], [1.99, 9.6, 0.65], [5.3, 0.53, 10.65], [11.15, 2.22, 1.03], [9.67, 0.54, 4.16], [4.36, 1.69, 8.48], [9.35, 1.75, 6.29], [8.52, 5.04, 8.71], [7.22, 2.94, 7.22], [3.67, 10.38, 8.73], [8.44, 9.4, 3.81], [0.02, 8.42, 10.96], [8.1, 8.59, 10.53], [5.36, 1.39, 3.27], [0.46, 4.48, 1.74], [8.36, 0.64, 8.2], [2.46, 7.4, 7.08], [9.66, 6.8, 9.93], [4.09, 8.31, 1.71], [8.46, 6.99, 2.99], [9.47, 2.84, 8.5], [10.77, 0.64, 8.2], [0.5, 7.26, 8.64]], "P": [[2.51, 3.02, 8.74], [3.29, 0.34, 4.17], [8.79, 2.57, 1.09], [7.51, 10.93, 10.24], [7.75, 8.42, 6.14], [1.68, 5.11, 3.68], [5.46, 2.05, 6.18], [1.03, 0.21, 1.65], [6.34, 4.92, 8.82], [6.1, 7.21, 2.26], [4.23, 6.04, 6.56], [0.31, 8.14, 6.52], [4.95, 3.82, 2.94], [0.39, 1.02, 5.98], [8.97, 5.16, 4.49], [4.14, 9.8, 11.13], [9.05, 8.46, 1.38], [7.57, 0.3, 3.2]], "Zr": [[6.92, 5.82, 6.22], [5.13, 8.66, 6.89], [2.86, 7.79, 9.89], [0.24, 5.59, 6.12], [6.5, 9.65, 1.44], [4.21, 4.52, 10.33], [9.42, 11.04, 1.3], [7.01, 2.66, 9.99], [10.89, 3.11, 4.28], [7.56, 2.87, 4.34], [9.87, 10.08, 6.34], [11.02, 9.06, 3.07], [7.53, 5.91, 0.3], [2.81, 2.26, 5.95], [2.11, 9.99, 6.0], [1.77, 7.01, 1.74], [7.04, 11.1, 5.72], [2.65, 1.15, 10.82], [2.44, 2.43, 2.67], [4.08, 6.64, 4.01]]}}, "density": {"method": "The volume that VASP's r²SCAN gave after the learned potential's quench.", "known_error": "Against 31 measured amorphous metals it was 3% high on average, and its root-mean-square error in a change was 9%.", "g_per_cm3": 6.97}}